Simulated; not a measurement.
{"formula": "Rb2LiAs", "space_group": "Cmcm", "property": "refractive index and optical absorption", "method": {"name": "r²SCAN+rVV10 by independent particles, moved to HSE06's gap, without excitons, local fields, phonons or spin–orbit coupling", "program": "dft", "known_error": "In our tests on 54 crystals with direct gaps over 1.2 eV, it missed the refractive index measured below the gap by 3% on average, while Abbe numbers were about a quarter too high, and absorption near the edge was often only half the measured."}, "notes": ["The onsets share the error of HSE06's gap. In our tests on 150 semiconductors to which it gave 1 to 4 eV, HSE06 missed the measured gap by 0.3 eV on average, and was up to about 1 eV too narrow in ionic ones."], "caution": "Some of these results are doubtful; see the notes after them.", "structure": {"cell": {"a": 10.527, "b": 8.178, "c": 6.152}, "sites": [["Rb", "8g", 0.1668, 0.3664, 0.25], ["Li", "4a", 0, 0, 0], ["As", "4c", 0, 0.7631, 0.25]], "relaxed_in": "r²SCAN+rVV10", "starting_structure": "a calculated one, made by putting other elements into a structure from the Materials Project or the Crystallography Open Database and relaxing it with the learned potential PET-OMat"}, "values": {"refractive_index_at_long_wavelengths": 2.41, "electronic_permittivity": 5.8, "refractive_index_at_589_nm": 2.89, "refractive_index_at_589_nm_by_polarisation": {"along a": 2.86, "along b": 2.92, "along c": 2.91}, "birefringence_at_long_wavelengths": 0.039, "birefringence_at_589_nm": 0.057, "abbe_number": null, "onset_of_direct_absorption_at_1_per_μm_eV": 1.6, "onset_above_band_gap_eV": 0.3, "onset_of_direct_absorption_at_10_per_μm_eV": 2.4, "direct_absorption_at_589_nm_per_μm": 6.2, "efficiency_of_an_ideal_solar_cell_0.5_μm_thick_by_direct_absorption_percent": 23.5}, "ground_state": {"method": "r²SCAN+rVV10", "program": "dft", "energy_above_hull_meV_per_atom": 0, "magnetic_order": "none"}, "notes_on_the_results": {"notes": ["Every transition is moved up by 0.22 eV, which makes the least direct gap 1.37 eV, as in HSE06. The band gap in HSE06 is 1.29 eV, and without phonons nothing is absorbed between the two.", "The transition across r²SCAN+rVV10's least direct gap, at Γ, is forbidden or nearly so: its Kane energy 2|p|²/m is under 0.01 eV. The first transition at that point whose mean Kane energy is 1 eV or more lies 0.21 eV higher.", "The polarisations' onsets lie close together: their spread, from where one reaches 1 per μm to where all do, is 0.05 eV.", "Up to 8 eV, the mean ε₂, smoothed by 0.1 eV, has peaks of 11 at 2.9 eV and 3.2 at 5.3 eV.", "Light of 589 nm lies above the direct gap, so the index there is the real part of a complex one, which we haven't tested and which can change fast with the wavelength. The mean index rises by 0.4521 from 656 to 486 nm, for an Abbe number of 4.2, which doesn't count, since the crystal absorbs at or near those wavelengths.", "Sunlight (AM1.5G) offers 36.0 mA/cm² above the band gap of 1.29 eV, of which a film 500 nm thick on a mirror, with no reflection at its front, absorbs 25.9 by direct transitions. With only the radiative loss of a perfect absorber with that gap, a film's efficiency would be 23.5%.", "The remaining notes are on the crystal's structure and ground state.", "At its size, the gap in r²SCAN+rVV10 is typically 20 to 40% too narrow, by our tests, and can be under half the real one."]}, "run_times": {"this_property": ["HSE06 single point with band energies (8 atoms, 64 k-points, bands at 2 k-points): 22 s on 16 vCPUs (Intel Xeon).", "r²SCAN+rVV10 single point with independent-particle optics (8 atoms, 72 k-points, 36-point k-mesh for the optics, 82 bands, k·p interpolation between the k-points): 39 s on 4 vCPUs (Intel Xeon).", "r²SCAN+rVV10 single point with independent-particle optics (8 atoms, 72 k-points, 1 k-point for the optics, 14 empty bands): 18 s on 4 vCPUs (Intel Xeon).", "Together these used 9.7 vCPU-minutes."]}}